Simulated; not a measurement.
{"material": "monolayer MoS₂ on Cr(110)", "family": "contacts to monolayer semiconductors", "design": {"channel": "MoS2", "contact": "Cr", "face": null}, "system": "monolayer MoS₂ on Cr(110)", "channel": "MoS₂", "contact": "Cr", "contact_structure": "bcc", "contact_face": "(110)", "method": "One unstrained sheet on a slab of the contact, relaxed in r²SCAN+rVV10 by our DFT code, with 0.1 eV of Gaussian smearing, from a structure that the learned potential PET-MAD had chosen and relaxed. The free sheet's HSE06 band edges, with spin–orbit shifts from r²SCAN in VASP, are placed by the electrostatic potential at the sheet's innermost atoms. The values are the cells' weighted mean.", "check_against_measurements": {"summary": "Against published spectra of 18 monolayers on clean conductors (such as those of Bruix et al.), hole barriers were 0.20 eV off (root mean square, and 0.64 at worst), and the change from one channel to another 0.13 eV off, while three monolayer transistors' electron barriers (Xing et al. and Liu et al.) were 0.16 to 0.63 eV under the calculated ones. The change from one contact to another is much less sure: in those spectra it was 0.23 eV off, no better than predicting no change (0.20), and in devices, mostly of thicker flakes that were calculated as one sheet, it was 0.34 eV off against 0.42, a gain that rests on one laboratory's series, with only 5 of 14 large calculated changes measured at half their size or more. One more measured contact gave no result, as its relaxation didn't settle. A later comparison, with one spectrum each of MoSSe, WSSe, PtTe₂, phosphorene, arsenene and PbI₂ (such as that of Sakano et al.), was worse: their hole barriers were 0.38 eV off (0.73 for phosphorene), and a change of channel 0.41 eV, against 0.73 for predicting none. Beyond those, only the dichalcogenides of Mo and W, PtSe₂, InSe and GaSe were compared. The other properties, the metallic compounds and most of the other contacts weren't.", "properties": {"electron barrier": {"bar": "missed, with an error of 0.23 eV in a change of contact in spectra, against 0.20 for predicting no change, though it met the bar in devices and, over all the spectra, for a change of channel", "least_change_taken_as_resolved": "0.45 eV"}, "hole barrier": {"bar": "missed, with an error of 0.23 eV in a change of contact in spectra, against 0.20 for predicting no change, though it met the bar in devices and, over all the spectra, for a change of channel", "least_change_taken_as_resolved": "0.45 eV"}}, "failed": {"a barrier's change between two contacts, against spectra": "an error in a change of 0.23 eV, against a bar of 0.40 and 0.20 for predicting no change, though it beat that against devices"}}, "limits": "This is an ideal, clean and static contact to an undoped sheet, unlike a metal that is evaporated straight onto one. The free sheet's edges are moved rigidly, which leaves out the contact's screening of the gap and the mixing of their states. Barriers read from transistors can be far lower. Only pure Fe, Co and Ni have spin, and no charge density wave is looked for, though a contact's free top layer can relax into one. The sheet can shift one thin slab's work function by up to about 0.3 eV.", "caution": "Some of these results are doubtful; see the notes after them.", "definitions": "The electron barrier is the sheet's conduction edge less the Fermi level, and the hole barrier the Fermi level less its valence edge. The spacing is between the two facing planes of atoms. The work of separation parts the two without letting either relax.", "free_sheet": {"structure": "2H", "lattice_A": [3.172, 3.172], "ionisation_energy_eV": 6.305, "electron_affinity_eV": 4.228}, "values": {"electron_barrier_eV": 0.858, "hole_barrier_eV": 1.22, "work_function_of_slab_underside_eV": 5.116, "vacuum_level_change_on_adding_sheet_eV": -0.184, "rigid_work_of_separation_J_per_m2": 2.051, "spacing_between_outer_planes_A": 2.088}, "cells": [{"contact_thickness": "5 planes", "contact_strains": [-0.0067, -0.0268], "area_A2": 43.58, "weight": 0.5, "values": {"electron_barrier_eV": 0.861, "hole_barrier_eV": 1.216, "work_function_of_slab_underside_eV": 5.112, "vacuum_level_change_on_adding_sheet_eV": -0.178, "rigid_work_of_separation_J_per_m2": 2.061, "spacing_between_outer_planes_A": 2.085}, "largest_force_eV_per_A": 0.028, "structure_from_learned_potential": {"cell_A": [[0.0, 5.495, 0.0], [-7.931, -2.747, 0.0], [0.0, 0.0, 27.257]], "symbols": ["Mo", "S", "S", "Mo", "S", "S", "Mo", "S", "S", "Mo", "S", "S", "Mo", "S", "S", "Cr", "Cr", "Cr", "Cr", "Cr", "Cr", "Cr", "Cr", "Cr", "Cr", "Cr", "Cr", "Cr", "Cr", "Cr", "Cr", "Cr", "Cr", "Cr", "Cr", "Cr", "Cr", "Cr", "Cr", "Cr", "Cr", "Cr", "Cr", "Cr", "Cr", "Cr", "Cr", "Cr", "Cr", "Cr", "Cr", "Cr", "Cr", "Cr", "Cr"], "positions_A": [[-14.262, 2.294, 18.699], [-14.272, 4.172, 20.214], [-14.242, 4.16, 17.166], [-11.136, 2.354, 18.704], [-11.098, 4.163, 20.257], [-11.096, 4.164, 16.979], [-12.646, 5.104, 18.703], [-12.686, 6.912, 20.257], [-12.683, 6.914, 16.974], [-7.927, 2.395, 18.676], [-7.926, 4.175, 20.242], [-7.927, 4.231, 16.904], [-9.525, 5.043, 18.701], [-9.511, 6.92, 20.217], [-9.538, 6.906, 17.166], [-5.945, -1.37, 14.952], [-3.966, 0.011, 15.039], [-5.99, 1.371, 14.962], [0.001, -0.006, 15.032], [-1.986, 1.376, 14.953], [-3.963, 2.76, 15.041], [0.002, 2.739, 14.935], [-1.939, 4.118, 14.961], [-5.948, 2.747, 13.007], [-3.965, -1.374, 13.007], [-5.948, 0.0, 13.007], [-7.931, 1.374, 13.007], [-1.983, 0.0, 13.007], [-3.965, 1.374, 13.007], [0.0, 1.374, 13.007], [-1.983, 2.747, 13.007], [-5.948, 1.374, 10.966], [-3.965, 2.747, 10.966], [-5.948, -1.374, 10.966], [-7.931, 0.0, 10.966], [-1.983, 4.121, 10.966], [-3.965, 0.0, 10.966], [-7.931, 2.747, 10.966], [-1.983, 1.374, 10.966], [-5.948, 0.0, 8.948], [-3.965, 1.374, 8.948], [-5.948, 2.747, 8.948], [-7.931, -1.374, 8.948], [-1.983, 2.747, 8.948], [-3.965, 4.121, 8.948], [-7.931, 1.374, 8.948], [-1.983, 0.0, 8.948], [-5.948, -1.374, 7.0], [-3.965, 0.0, 7.0], [-5.948, 1.374, 7.0], [-7.931, -2.747, 7.0], [-1.983, 1.374, 7.0], [-3.965, 2.747, 7.0], [-7.931, 0.0, 7.0], [-1.983, 4.121, 7.0]]}, "structure_after_dft": {"cell_A": [[0.0, 5.495, 0.0], [-7.931, -2.747, 0.0], [0.0, 0.0, 27.257]], "symbols": ["Mo", "S", "S", "Mo", "S", "S", "Mo", "S", "S", "Mo", "S", "S", "Mo", "S", "S", "Cr", "Cr", "Cr", "Cr", "Cr", "Cr", "Cr", "Cr", "Cr", "Cr", "Cr", "Cr", "Cr", "Cr", "Cr", "Cr", "Cr", "Cr", "Cr", "Cr", "Cr", "Cr", "Cr", "Cr", "Cr", "Cr", "Cr", "Cr", "Cr", "Cr", "Cr", "Cr", "Cr", "Cr", "Cr", "Cr", "Cr", "Cr", "Cr", "Cr"], "positions_A": [[-14.261, 2.522, 18.734], [-14.274, 4.374, 20.232], [-14.246, 4.304, 17.129], [-11.093, 2.499, 18.674], [-11.109, 4.329, 20.228], [-11.021, 4.331, 17.031], [-12.678, 5.249, 18.672], [-12.664, 7.075, 20.228], [-12.749, 7.08, 17.027], [-7.922, 2.526, 18.637], [-7.92, 4.33, 20.238], [-7.92, 4.431, 17.014], [-9.51, 5.272, 18.736], [-9.496, 7.121, 20.234], [-9.526, 7.052, 17.127], [-5.922, -1.347, 14.983], [-3.957, -0.021, 14.999], [-5.976, 1.397, 14.938], [0.003, -0.024, 15.032], [-2.012, 1.398, 14.98], [-3.973, 2.728, 15.003], [-0.0, 2.666, 14.968], [-1.954, 4.144, 14.939], [-5.948, 2.747, 12.997], [-3.965, -1.374, 12.997], [-5.948, 0.0, 12.997], [-7.931, 1.374, 12.997], [-1.983, 0.0, 12.997], [-3.965, 1.374, 12.997], [0.0, 1.374, 12.997], [-1.983, 2.747, 12.997], [-5.948, 1.374, 10.98], [-3.965, 2.747, 10.98], [-5.948, -1.374, 10.98], [-7.931, 0.0, 10.98], [-1.983, 4.121, 10.98], [-3.965, 0.0, 10.98], [-7.931, 2.747, 10.98], [-1.983, 1.374, 10.98], [-5.948, 0.0, 8.949], [-3.965, 1.374, 8.949], [-5.948, 2.747, 8.949], [-7.931, -1.374, 8.949], [-1.983, 2.747, 8.949], [-3.965, 4.121, 8.949], [-7.931, 1.374, 8.949], [-1.983, 0.0, 8.949], [-5.948, -1.374, 7.0], [-3.965, 0.0, 7.0], [-5.948, 1.374, 7.0], [-7.931, -2.747, 7.0], [-1.983, 1.374, 7.0], [-3.965, 2.747, 7.0], [-7.931, 0.0, 7.0], [-1.983, 4.121, 7.0]]}}, {"contact_thickness": "6 planes", "contact_strains": [-0.0067, -0.0268], "area_A2": 43.58, "weight": 0.5, "values": {"electron_barrier_eV": 0.854, "hole_barrier_eV": 1.223, "work_function_of_slab_underside_eV": 5.12, "vacuum_level_change_on_adding_sheet_eV": -0.19, "rigid_work_of_separation_J_per_m2": 2.041, "spacing_between_outer_planes_A": 2.091}, "largest_force_eV_per_A": 0.04, "structure_from_learned_potential": {"cell_A": [[0.0, 5.495, 0.0], [-7.931, -2.747, 0.0], [0.0, 0.0, 29.282]], "symbols": ["Mo", "S", "S", "Mo", "S", "S", "Mo", "S", "S", "Mo", "S", "S", "Mo", "S", "S", "Cr", "Cr", "Cr", "Cr", "Cr", "Cr", "Cr", "Cr", "Cr", "Cr", "Cr", "Cr", "Cr", "Cr", "Cr", "Cr", "Cr", "Cr", "Cr", "Cr", "Cr", "Cr", "Cr", "Cr", "Cr", "Cr", "Cr", "Cr", "Cr", "Cr", "Cr", "Cr", "Cr", "Cr", "Cr", "Cr", "Cr", "Cr", "Cr", "Cr", "Cr", "Cr", "Cr", "Cr", "Cr", "Cr", "Cr", "Cr"], "positions_A": [[-9.529, 2.294, 20.725], [-9.515, 4.172, 22.241], [-9.542, 4.158, 19.191], [-6.335, 2.292, 20.723], [-6.344, 4.171, 22.239], [-6.316, 4.158, 19.189], [-7.93, 5.141, 20.701], [-7.931, 6.922, 22.267], [-7.931, 6.976, 18.929], [-3.21, 2.353, 20.728], [-3.171, 4.162, 22.281], [-3.17, 4.163, 19.002], [-4.719, 5.103, 20.727], [-4.76, 6.909, 22.282], [-4.756, 6.912, 18.999], [-5.99, -1.376, 16.986], [-3.963, 0.011, 17.065], [-5.944, 1.377, 16.975], [0.002, -0.008, 16.96], [-1.939, 1.371, 16.986], [-3.966, 2.757, 17.063], [0.001, 2.741, 17.056], [-1.986, 4.123, 16.977], [-5.948, 2.747, 15.033], [-3.965, -1.374, 15.033], [-5.948, 0.0, 15.033], [-7.931, 1.374, 15.033], [-1.983, 0.0, 15.033], [-3.965, 1.374, 15.033], [0.0, 1.374, 15.033], [-1.983, 2.747, 15.033], [-5.948, 1.374, 12.995], [-3.965, 2.747, 12.995], [-5.948, -1.374, 12.995], [-7.931, 0.0, 12.995], [-1.983, 4.121, 12.995], [-3.965, 0.0, 12.995], [-7.931, 2.747, 12.995], [-1.983, 1.374, 12.995], [-5.948, 0.0, 10.967], [-3.965, 1.374, 10.967], [-5.948, 2.747, 10.967], [-7.931, -1.374, 10.967], [-1.983, 2.747, 10.967], [-3.965, 4.121, 10.967], [-7.931, 1.374, 10.967], [-1.983, 0.0, 10.967], [-5.948, -1.374, 8.946], [-3.965, 0.0, 8.946], [-5.948, 1.374, 8.946], [-7.931, -2.747, 8.946], [-1.983, 1.374, 8.946], [-3.965, 2.747, 8.946], [-7.931, 0.0, 8.946], [-1.983, 4.121, 8.946], [-5.948, 2.747, 7.0], [-3.965, -1.374, 7.0], [-5.948, 0.0, 7.0], [-7.931, 1.374, 7.0], [-1.983, 0.0, 7.0], [-3.965, 1.374, 7.0], [-7.931, -1.374, 7.0], [-1.983, 2.747, 7.0]]}, "structure_after_dft": {"cell_A": [[0.0, 5.495, 0.0], [-7.931, -2.747, 0.0], [0.0, 0.0, 29.282]], "symbols": ["Mo", "S", "S", "Mo", "S", "S", "Mo", "S", "S", "Mo", "S", "S", "Mo", "S", "S", "Cr", "Cr", "Cr", "Cr", "Cr", "Cr", "Cr", "Cr", "Cr", "Cr", "Cr", "Cr", "Cr", "Cr", "Cr", "Cr", "Cr", "Cr", "Cr", "Cr", "Cr", "Cr", "Cr", "Cr", "Cr", "Cr", "Cr", "Cr", "Cr", "Cr", "Cr", "Cr", "Cr", "Cr", "Cr", "Cr", "Cr", "Cr", "Cr", "Cr", "Cr", "Cr", "Cr", "Cr", "Cr", "Cr", "Cr", "Cr"], "positions_A": [[-9.52, 2.514, 20.76], [-9.505, 4.366, 22.256], [-9.534, 4.297, 19.153], [-6.337, 2.516, 20.76], [-6.351, 4.367, 22.257], [-6.322, 4.298, 19.152], [-7.927, 5.266, 20.661], [-7.928, 7.069, 22.262], [-7.927, 7.169, 19.042], [-3.174, 2.493, 20.697], [-3.185, 4.319, 22.254], [-3.1, 4.324, 19.052], [-4.752, 5.238, 20.697], [-4.741, 7.066, 22.253], [-4.827, 7.072, 19.052], [-5.981, -1.353, 16.96], [-3.974, -0.02, 17.018], [-5.921, 1.397, 17.004], [-0.001, -0.081, 16.993], [-1.95, 1.395, 16.962], [-3.955, 2.725, 17.019], [0.004, 2.73, 17.042], [-2.012, 4.142, 17.001], [-5.948, 2.747, 15.019], [-3.965, -1.374, 15.019], [-5.948, 0.0, 15.019], [-7.931, 1.374, 15.019], [-1.983, 0.0, 15.019], [-3.965, 1.374, 15.019], [0.0, 1.374, 15.019], [-1.983, 2.747, 15.019], [-5.948, 1.374, 13.0], [-3.965, 2.747, 13.0], [-5.948, -1.374, 13.0], [-7.931, 0.0, 13.0], [-1.983, 4.121, 13.0], [-3.965, 0.0, 13.0], [-7.931, 2.747, 13.0], [-1.983, 1.374, 13.0], [-5.948, 0.0, 10.98], [-3.965, 1.374, 10.98], [-5.948, 2.747, 10.98], [-7.931, -1.374, 10.98], [-1.983, 2.747, 10.98], [-3.965, 4.121, 10.98], [-7.931, 1.374, 10.98], [-1.983, 0.0, 10.98], [-5.948, -1.374, 8.949], [-3.965, 0.0, 8.949], [-5.948, 1.374, 8.949], [-7.931, -2.747, 8.949], [-1.983, 1.374, 8.949], [-3.965, 2.747, 8.949], [-7.931, 0.0, 8.949], [-1.983, 4.121, 8.949], [-5.948, 2.747, 7.002], [-3.965, -1.374, 7.002], [-5.948, 0.0, 7.002], [-7.931, 1.374, 7.002], [-1.983, 0.0, 7.002], [-3.965, 1.374, 7.002], [-7.931, -1.374, 7.002], [-1.983, 2.747, 7.002]]}}], "notes_on_the_results": {"notes": ["the sheet is bound by over 2 J/m², so mixed states probably fill its gap, and the barriers only say where the free sheet's edges would lie"]}, "run_times": ["starting structure from the learned potential PET-MAD, 2 runs (55 to 63 atoms): 41 s each on 16 vCPUs (AMD EPYC).", "r²SCAN+rVV10 relaxation in our DFT code, 2 runs (55 to 63 atoms): 329 to 458 s each on 16 vCPUs (Intel Xeon).", "r²SCAN+rVV10 single point in our DFT code, 2 runs (55 to 63 atoms): 123 to 206 s each on 16 vCPUs (AMD EPYC).", "r²SCAN+rVV10 single points on the whole and its two parts in our DFT code, 2 runs (55 to 63 atoms): 141 to 383 s each on 16 vCPUs (AMD EPYC, Intel Xeon)."]}